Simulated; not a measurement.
{"formula": "YbPt2Si", "space_group": "Pnma", "property": "electric field gradients and quadrupole couplings", "method": {"name": "r²SCAN", "program": "dft", "known_error": "These runs use the DFT code's usual PAW data, as the ground state did."}, "notes": ["The gradients are for atoms at rest. Vzz is the tensor's principal value of largest size.", "Spin–orbit coupling is left out, which can move the gradients at and beside Yb and Pt. In our tests it moved some heavy elements' by next to nothing, and Bi's in Bi₂Se₃ by over half.", "We haven't compared a gradient at Pt with measurement, so the known error doesn't cover it.", "The gradients are those of the magnetic state, whose order, uneven filling of the orbitals or slight distortion can give a site a gradient or an asymmetry that the structure's symmetry forbids. Where it makes a site's atoms differ, the largest is given.", "The remaining notes are on the crystal's structure and ground state.", "A real form can lie above another if it is made at high pressure or temperature. DFT can also misrank two forms, as r²SCAN puts rutile above anatase, and hcp Co above bcc.", "r²SCAN binds trivalent Yb too weakly, by about 0.6 eV for each Yb atom beyond its usual error, and divalent YbCl₂ by 0.4, in our tests against measurement. It also puts Yb's filled 4f levels too high, which narrows the gap of a compound of divalent Yb or closes it.", "r²SCAN can give a metal moments that are too large, or that the real one lacks, and can choose the wrong order."], "caution": "Some of these results are doubtful; see the notes after them.", "structure": {"cell": {"a": 7.305, "b": 6.914, "c": 5.462}, "sites": [["Yb", "4c", 0.0231, 0.25, 0.1295], ["Pt", "8d", 0.1758, 0.052, 0.5979], ["Si", "4c", 0.3768, 0.25, 0.8701]], "relaxed_in": "r²SCAN", "starting_structure": "a measured one from the Crystallography Open Database"}, "values": {"sites": {"Yb": {"Vzz_1e21_V_per_m2": null}, "Pt": {"Vzz_1e21_V_per_m2": -18.2, "asymmetry": 0.81, "Vzz_axis": "at 17° to its shortest bond (to Si)"}, "Si": {"Vzz_1e21_V_per_m2": 2.01, "asymmetry": 0.07}}}, "ground_state": {"method": "r²SCAN", "program": "dft", "energy_above_hull_meV_per_atom": 22, "magnetic_order": "antiferromagnetic", "kind_of_order_is_decided_in_this_method": false}, "notes_on_the_results": {"notes": ["In 10²¹ V/m², Vzz comes out as −7.91 (asymmetry 0.59) at Yb. That isn't given as a value, since the f shell may be partly filled, and this calculation can't be relied on for which of its orbitals are filled.", "By Löwdin's projections in the DFT code, Pt's d orbitals hold 9.00 electrons, and dxy + dx²−y² − (dxz + dyz)/2 − dz² is +0.14, with z along the axis of Vzz. These counts move charge from anions to cations, so they compare only between sites with like neighbours, and to about 0.03 electron. A positive imbalance makes Vzz more positive, but uneven p orbitals, which aren't counted, often outweigh it.", "The gradient at Pt is what is left of large parts that cancel.", "At Si, a coarser mesh of k-points may change the gradient by up to a quarter, or by 0.04 × 10²¹ V/m² where it is small.", "Where the asymmetry is near 1, Vzz's sign and axis say little.", "The remaining notes are on the crystal's structure and ground state.", "The crystal lies 22 meV per atom above another structure of this formula, one built by analogy with a form of CePt₂Si, in space group Cmcm.", "The magnetic order is undecided, since the lowest states are too close to rank with confidence."]}, "run_times": {"this_property": ["r²SCAN single point with electric field gradients (16 atoms, 756 k-points, spin-polarised): 3.8 min on 16 vCPUs (Intel Xeon).", "r²SCAN single point with electric field gradients on a coarser k-mesh as a check (16 atoms, 336 k-points, spin-polarised): 3.3 min on 16 vCPUs (Intel Xeon).", "r²SCAN single point, with its SCF unconverged (16 atoms, 336 k-points, spin-polarised): 8.1 min on 16 vCPUs (AMD EPYC).", "r²SCAN single point (16 atoms, 336 k-points, spin-polarised): 13 min on 32 vCPUs (AMD EPYC).", "Together these used 11 vCPU-hours."]}}